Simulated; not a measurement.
{"formula": "KCu4AsS4", "space_group": "P2_1", "property": "relaxed structure and ground state", "method": {"name": "r²SCAN", "program": "ABINIT 10.8.3", "in_general": "The crystal is relaxed with density functional theory in ABINIT, a plane-wave PAW code, using r²SCAN, a meta-GGA functional, with spin. DFT starts from a learned potential's guess (PET-MAD or PET-OMat) where that lies near the starting structure, and from the starting structure too where the guess goes far. A few collinear magnetic orders are tried wherever a moment survives, and the relaxation keeps the starting symmetry unless such an order lowers it. All this is at 0 K, for perfectly ordered crystals, without zero-point energy, spin–orbit coupling, a Hubbard U or long-range dispersion forces. ABINIT's PAW files are the JTH set, which was made with PBE."}, "structure": {"cell": {"a": 6.508, "b": 6.386, "c": 9.587, "beta": 102.98}, "sites": [["K", "2a", 0.1753, 0, 0.1368], ["Cu", "2a", 0.1345, 0.4922, 0.3893], ["Cu", "2a", 0.2067, 0.1429, 0.5456], ["Cu", "2a", 0.4234, 0.115, 0.8745], ["Cu", "2a", 0.4804, 0.8551, 0.5134], ["As", "2a", 0.3009, 0.6397, 0.7477], ["S", "2a", 0.0375, 0.4416, 0.6019], ["S", "2a", 0.1128, 0.9063, 0.8082], ["S", "2a", 0.3435, 0.4381, 0.9483], ["S", "2a", 0.4392, 0.622, 0.3406]], "relaxed_in": "r²SCAN", "starting_structure": "a measured one from the Crystallography Open Database", "before_relaxation": {"space_group": "P2_1", "cell": {"a": 6.616, "b": 6.387, "c": 9.557, "beta": 103.38}, "sites": [["K", "2a", 0.1787, 0, 0.1367], ["Cu", "2a", 0.1379, 0.4965, 0.3891], ["Cu", "2a", 0.2065, 0.1414, 0.5634], ["Cu", "2a", 0.426, 0.1211, 0.8755], ["Cu", "2a", 0.4773, 0.8515, 0.5144], ["As", "2a", 0.2947, 0.6365, 0.7478], ["S", "2a", 0.035, 0.4436, 0.6034], ["S", "2a", 0.1169, 0.9042, 0.8069], ["S", "2a", 0.3341, 0.4398, 0.9491], ["S", "2a", 0.4385, 0.6191, 0.3415]]}}, "values": {"volume_Å3_per_atom": 19.41, "density_g_per_cm3": 4.25, "formation_energy_eV_per_atom": -0.47, "band_gap_eV": 1.41, "least_direct_gap_eV": 1.46, "magnetic_order": "none"}, "measured": ["Measured at an unlisted temperature: a = 6.616 Å, b = 6.387 Å, c = 9.557 Å and β = 103.38° (Yao et al., Journal of Solid State Chemistry, 2012; COD 1562758). The relaxed volume is 1.2% smaller. In the measured cell, the relaxed fractional coordinates put every atom within 0.18 Å of its measured place."], "notes_on_the_results": {"notes": ["Relaxed KCu₄AsS₄: space group P2_1, 20 atoms in the primitive cell, 19.41 Å³ per atom, 4.25 g/cm³", "Neighbours: K has 7 S at 3.14 to 3.63 Å, 2 Cu at 3.36 and 3.61 Å and 2 As at 3.46 and 3.63 Å [2 more S at 4.27 to 4.31 Å]. Cu1 has 4 S (1 at 2.26, 2 at 2.29 and 1 at 3.09 Å) and 3 Cu (2 at 2.62 and 1 at 2.67 Å) [CuS₄, with angles of 86 to 131°; 1 more S at 3.70 Å]. Cu2 has 4 S (3 at 2.27 to 2.33 and 1 at 3.11 Å) and 4 Cu at 2.61 to 2.67 Å. Cu3 has 4 S at 2.28 to 2.43 Å [CuS₄ tetrahedron, angles 104 to 114°]. Cu4 has 2 S at 2.19 and 2.20 Å (168° apart), 3 Cu (1 at 2.61, 1 at 2.62 and 1 at 2.63 Å) and 1 As at 3.08 Å [1 more As at 3.63 Å]. As has 3 S (1 at 2.25, 1 at 2.28 and 1 at 2.33 Å), 2 Cu at 3.08 and 3.30 Å and 1 K at 3.46 Å. S1 has 4 Cu (3 at 2.27 to 2.33 and 1 at 3.09 Å), 1 As at 2.33 Å and 1 K at 3.15 Å. S2 has 1 As at 2.25 Å, 3 Cu (1 at 2.26, 1 at 2.39 and 1 at 3.11 Å) and 2 K at 3.14 and 3.31 Å. S3 has 1 As at 2.28 Å, 2 Cu at 2.28 and 2.30 Å and 3 K (1 at 3.31, 1 at 3.43 and 1 at 3.63 Å). S4 has 5 Cu at 2.19 to 2.43 Å and 1 K at 3.33 Å.", "DFT ends in this structure both from the starting structure and from a learned potential's guess.", "Formation energy: −0.470 eV per atom, from bcc K (space group Im-3m), fcc Cu (space group Fm-3m), black As (space group Cmce, not its usual form) and orthorhombic S₈ (space group Fddd).", "Magnetism: no moments survive from a start with parallel spins.", "Band gap (r²SCAN): 1.41 eV, indirect, from a point near k = (0.13, 0, −0.09) to the zone-boundary point k = (0, 0, 0.5). The least direct gap is 1.46 eV, at a point near k = (0.22, 0, −0.19). Here k is in the reciprocal axes of the conventional cell."]}, "run_times": {"this_calculation": ["ABINIT, r²SCAN single point, 3 runs (20 atoms): from 9.1 min (60 k-points) to 16 min (12 k-points, spin-polarised, light settings) on 16 vCPUs (AMD EPYC), summing to 41 min.", "The learned potential PET-OMat, finite-difference Hessian to precondition DFT's relaxation, 2 runs (20 atoms): 11 to 12 s each on 4 vCPUs (AMD EPYC).", "ABINIT, r²SCAN relaxation, 2 runs (20 atoms, 12 k-points): 24 min (5 steps) and 33 min (6 steps) on 16 vCPUs (AMD EPYC).", "ABINIT, r²SCAN single point with band energies (20 atoms, 24 k-points, bands at 146 k-points): 19 min on 16 vCPUs (AMD EPYC).", "Together these used 31 vCPU-hours."]}}